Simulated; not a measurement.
{"formula": "KMnP4O12", "space_group": "C2/m", "property": "lattice thermal conductivity", "of": {"temperature_K": 600}, "method": {"name": "the phonons' Boltzmann equation by relaxation times, with three-phonon and isotope scattering but none by spins, and wave-like tunnelling between branches, on forces from r²SCAN+U", "program": "The DFT code and phono3py 4.13, with our own scripts for the force constants", "known_error": "In our tests near 300 K, some in PBEsol, crystals that were too anharmonic for this method or had imaginary modes came out at 0.3 to 4 times the measured value."}, "notes": ["The crystal is taken as perfectly ordered, and any mixing of its elements on one kind of site, as in a solid solution, would usually lower the conductivity, and greatly if their masses differ widely.", "The forces are those of the antiferromagnetic state that was calculated, at 0 K. Heat that the spins carry is left out, and so is their scattering of phonons. That scattering would lower the lattice's part, above all where the spins are disordered. In our test at 300 K, MnF₂, MnO and MnTe, and NiO and Fe₂O₃ with a U, came out at 0.7 to 1.4 times their measured conductivities, but Cr₂O₃ at 3.4 times.", "An element's sites are numbered in the order in which the structure lists them.", "Wavevectors q are in the reciprocal axes of the conventional cell.", "The remaining notes are on the crystal's structure and ground state.", "In our tests on oxides, the gap in r²SCAN with a U missed measured ones by 0.5 eV on average, and was about as often too wide as too narrow.", "r²SCAN+U can choose the wrong magnetic order, or give one to a crystal that really has none."], "caution": "Some of these results are doubtful; see the notes after them.", "structure": {"cell": {"a": 16.598, "b": 12.298, "c": 5.267, "beta": 101.58}, "sites": [["K", "4i", 0.0964, 0, 0.7293], ["Mn", "4e", 0.25, 0.25, 0], ["P", "8j", 0.0763, 0.2211, 0.1735], ["P", "8j", 0.1875, 0.3807, 0.4854], ["O", "4g", 0, 0.2843, 0], ["O", "4i", 0.3481, 0, 0.5778], ["O", "8j", 0.0499, 0.1224, 0.2896], ["O", "8j", 0.106, 0.3132, 0.3858], ["O", "8j", 0.14, 0.2075, 0.0058], ["O", "8j", 0.2093, 0.3714, 0.7757], ["O", "8j", 0.2476, 0.1447, 0.6639]], "relaxed_in": "r²SCAN+U (U = 1.7 eV on Mn)", "starting_structure": "a calculated one from the Materials Cloud three-dimensional crystals database, as copied in the data set Massive Atomic Diversity"}, "values": {"conductivity_W_per_m_K": null}, "ground_state": {"method": "r²SCAN+U", "program": "dft", "energy_above_hull_meV_per_atom": 0, "magnetic_order": "antiferromagnetic"}, "notes_on_the_results": {"notes": ["The conductivity isn't settled, since the fitted force constants give imaginary phonons, among them one of 15i cm⁻¹ at the zone-boundary point q = (1, 0, 0) (in the Brillouin zone of C2/m), with 60% of its kinetic energy on O (23% on O4 and 13% on O3), 28% on P (15% on P1 and 13% on P2) and 12% on Mn, so the crystal may be unstable at 0 K in this method, though the error from the fit or the k-points can be as large in a soft mode.", "With the imaginary modes simply left out, phono3py gives 1.4 W/(m K) at 600 K, as a mean over directions, with principal values from 1.0 to 1.9. That is by relaxation times and tunnelling, and without four-phonon scattering. It may be far off, and counts as no value. In our test in DFT, five real crystals with modes of up to 110i cm⁻¹ came out at 0.3 to 1.9 times their measured conductivities.", "Its harmonic spectrum, by frozen waves, leaves it unsettled whether any mode is imaginary. The lowest came out at 9i cm⁻¹ at the zone-boundary point q = (1, 0, 0)."]}, "run_times": {"this_property": ["Drawing of randomly displaced supercells: 9 s on 4 vCPUs (AMD EPYC).", "r²SCAN+U single point, 40 runs (spin-polarised): from 62 s (216 atoms, 2 k-points) to 9.6 min (360 atoms, 4 k-points) on 16 vCPUs (AMD EPYC), summing to 2.1 h.", "PBEsol+U single point, 3 runs (72 atoms, spin-polarised): from 18 s (12 k-points) to 38 s (36 k-points) on 16 vCPUs (AMD EPYC), summing to 81 s.", "PBEsol+U search for the lowest filling of the orbitals (72 atoms, 4 k-points, spin-polarised, light settings): 43 s on 4 vCPUs (AMD EPYC).", "PBEsol+U relaxation (72 atoms, 12 k-points, spin-polarised, 8 steps): 44 s on 16 vCPUs (AMD EPYC).", "PBEsol+U single point with band energies, 2 runs (72 atoms, 36 k-points, spin-polarised): 69 s (bands at 33 k-points) and 70 s (bands at 34 k-points) on 16 vCPUs (AMD EPYC).", "PBEsol+U DFPT permittivity and Born charges with their ground state (72 atoms, 18 k-points, further k-points of its own for the field's response, spin-polarised): 2.6 min on 16 vCPUs (AMD EPYC).", "phono3py, harmonic phonons, after a fit of force constants to given forces (36 atoms, 126 q-points): 10 min on 16 vCPUs (AMD EPYC).", "phono3py, phonon Boltzmann transport by relaxation times with three-phonon scattering, after a fit of force constants to given forces (36 atoms, 126 q-points): 13 min on 16 vCPUs (AMD EPYC).", "Together these used 42 vCPU-hours."]}}